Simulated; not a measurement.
{"film": "amorphous In–Ga–Zn oxide (In:Ga:Zn = 3:1:1)", "defect": "an oxygen vacancy", "method": "Plane-wave PAW DFT in VASP 6.6.1, with the potentials In_d, Ga_d_GW, Zn, O and H, at 450 eV, in a periodic amorphous cell of about 72 metal atoms, made self-consistent at the one k-point (¼, ¼, ¼). Each run begins with a rough one in PBEsol, which in a charged cell gives a BRMIX warning, as it starts from neutral atoms. Every run is a single point at a structure that r²SCAN relaxed in our DFT code, in a cell that a learned potential had quenched. A defect's structure is a minimum from a search about one site. It needn't be the lowest there, nor its charge the stable one. The cell has one defect for about 100 O, and a uniform background cancels any charge. Its O are matched to the perfect film's by the least movement, which also names any vacant site, and a distance from the defect is from the nearest of that site and its H. r²SCAN and LAK are meta-GGAs, and HSE06 is a screened hybrid. A quadrupole coupling, as NMR sees it, is C_Q = eQV_zz/h, where V_zz is the largest principal value in size of the electric field gradient at the nucleus, with the atoms at rest and no spin. η is that tensor's asymmetry, from 0 to 1, and near 1 the sign of C_Q means little. Q is 2.85783 for ²H, −25.58 for ¹⁷O, 772 for ¹¹⁵In, 107 for ⁷¹Ga and 122 for ⁶⁷Zn, in mb (Pyykkö, Mol. Phys. 116, 1328, 2018), the last good to 8%. The cores are frozen, so their polarisation is left out. The atoms described are any H, any hydroxyl's O, the nearest metal to any H on metal and, where electrons are trapped, the nearby metal or pair of metals whose spheres gain most s electrons in r²SCAN. Beside an H, those must also match the metals that hold the electrons in our DFT code. If that leaves no O or no metal, the most changed one is added, which is that within 4 Å whose 1s level the defect moves most, up or down. In, Ga and Zn count as bonded to O within 2.65, 2.35 and 2.5 Å, and to H within 2.45, 2.2 and 2.25, and H to O within 1.3.", "film's_making": "The film is modelled by 8 cubic, periodic and stoichiometric cells of 168 atoms, with no surface and no hydrogen of their own. A learned potential cooled each from a melt, at 10 K/ps from 1,900 to 700 K, at no pressure. r²SCAN relaxed the cells to zero pressure, though a cube keeps a shear stress of about 1 GPa, and aged them: it put a vacancy (neutral, and +2) or a proton at each O, or a hydride beside each metal atom, relaxed, undid that and relaxed again, and kept any form that was over 0.04 eV lower with no O–O or metal–metal bond. A wider search can still find lower ones. A sputtered or ALD film isn't made so, and its structure may differ.", "known_errors": "Against PySCF's r²SCAN with all electrons in 11 small molecules, the gradients at In, Ga and Zn were on average 10 to 12% too small with the usual potentials, and 2 to 4% with semicore ones, which free the next s and p shells. With either they were about 4% too small at O, and 3% too large at H. In four cells of amorphous InGaZnO₄, semicore potentials raised In's by 10%, Ga's by 9% and Zn's by 4%. No value here is corrected for that. In five defects' cells with the usual potentials, a cutoff of 600 eV or four k-points moved an element's in r²SCAN by under 1% on average. No larger cell was tried, and no second code has repeated a film.", "lab_check": "Against seven measured couplings of Zn, Ga and O in crystalline oxides and hydroxides, r²SCAN's median miss was 20%, which misses our bar of 15%, LAK's 20% and HSE06's 18%. r²SCAN's were 20 to 26% too small at three Ga, 43% at the one Zn, and up to 17% too large at three O. With semicore potentials, which we tried afterwards, its median miss was 18%. We found none at In or H, or in a film.", "series": "Quadrupole couplings: oxygen vacancies in amorphous In–Ga–Zn oxide (In:Ga:Zn = 3:1:1)", "cell": {"name": "cell 7, site 124", "atoms_with_no_defect": "In42 Ga14 Zn14 O98", "side_Å": 12.91, "film's_density_g/cm³": 6.27}, "charge": "0", "metals_about_the_vacant_site_in_the_perfect_film": "In2Zn2", "atoms_within_4_Å_of_the_defect_or_described_below,_by_their_numbers_in_this_cell,_xyz_in_Å": "the vacant site: 0.00 0.00 0.00; In 30: 0.75 1.11 -0.91; In 28: -0.72 -0.11 1.60; Zn 66: -1.88 -0.25 -1.38; Zn 56: 1.07 -2.26 0.22; O 72: -2.28 -1.15 0.40; O 133: -0.21 0.21 -2.70; O 121: 0.46 -1.89 2.00; O 94: 1.75 2.06 0.83; O 119: -0.12 -2.61 -1.27; O 89: -1.45 2.37 1.01; Zn 68: 2.91 0.35 1.22; O 124: 2.51 0.60 -1.99; O 127: 2.98 -1.36 0.14; O 70: -0.15 2.81 -1.76; O 140: -2.63 1.54 -1.55; O 107: 0.42 1.35 3.32; In 23: 0.33 3.00 2.04; O 154: -2.13 0.25 3.18; In 12: -2.19 -3.11 -0.56; O 92: -2.57 -1.79 -2.26; Ga 49: 1.00 -0.74 -3.71; Ga 53: 3.39 -1.04 -1.68; Zn 67: -1.44 1.75 -3.21", "about_this_form": ["In r²SCAN this form's highest filled level lies 0.3 to 0.7 eV under the conduction edge. ", "The film doesn't go back once this defect is undone, so its changes include a lasting rearrangement."], "nuclei": [{"nucleus": "¹⁷O of atom 133", "is": "the most changed O within 4 Å", "neighbours_(and_how_many_O_each_metal_has)": "Ga at 1.84 Å (4 O), Zn at 2.04 Å (5 O), Zn at 2.17 Å (4 O), In at 2.22 Å (4 O)", "from_the_defect_Å": 2.71, "in_the_perfect_film": "Ga at 1.82 Å (5 O), Zn at 1.95 Å (5 O), In at 2.21 Å (6 O)", "moved_from_there_Å": 0.31, "in_the_perfect_film_in_r²SCAN": {"C_Q_MHz": -4.54, "η": 0.45}, "C_Q_MHz": {"r²SCAN": -4.79, "LAK": -4.61, "HSE06": -4.97}, "η": {"r²SCAN": 0.78, "LAK": 0.78, "HSE06": 0.73}}, {"nucleus": "¹¹⁵In of atom 28", "is": "a metal with a share of the trapped electrons", "neighbours": "O at 2.15, 2.18, 2.23, 2.53 and 2.65 Å; nearest metal Zn at 3.13 Å", "from_the_defect_Å": 1.75, "in_the_perfect_film": "O at 2.10, 2.11, 2.12, 2.22 and 2.26 Å; nearest metal Zn at 3.04 Å", "moved_from_there_Å": 0.37, "s_electrons_gained_in_r²SCAN": 0.1, "in_the_perfect_film_in_r²SCAN": {"C_Q_MHz": -252, "η": 0.45}, "C_Q_MHz": {"r²SCAN": -198, "LAK": -210, "HSE06": -214}, "η": {"r²SCAN": 0.04, "LAK": 0.06, "HSE06": 0.06}}, {"nucleus": "¹¹⁵In of atom 30", "is": "a metal with a share of the trapped electrons", "neighbours": "O at 2.10, 2.13, 2.21 and 2.22 Å; nearest metal Zn at 3.00 Å", "from_the_defect_Å": 1.62, "in_the_perfect_film": "O at 2.13, 2.14, 2.18, 2.21, 2.21 and 2.22 Å; nearest metal Zn at 2.90 Å", "moved_from_there_Å": 0.53, "s_electrons_gained_in_r²SCAN": 0.1, "in_the_perfect_film_in_r²SCAN": {"C_Q_MHz": -57, "η": 0.84}, "C_Q_MHz": {"r²SCAN": 91, "LAK": -95, "HSE06": -100}, "η": {"r²SCAN": 0.98, "LAK": 0.82, "HSE06": 0.93}}], "other_atoms_within_4_Å": {"columns": "the atom (and its neighbours), its distance from the defect in Å, C_Q in MHz in the perfect film in r²SCAN, the same here in r²SCAN, LAK and HSE06, and η here in r²SCAN", "rows": ["Zn 66 (4 O) 2.35 22.7 23.5 23.7 23.5 0.95", "Zn 56 (4 O) 2.51 -19.5 26.3 26.7 26.7 0.73", "O 72 (In2Zn2) 2.59 2.89 -2.05 -1.87 -2.08 0.88", "O 121 (InGaZn) 2.79 5.17 5.45 5.06 5.66 0.71", "O 94 (In3Zn) 2.82 -3.19 -3.02 -2.91 -3.15 0.71", "O 119 (In2GaZn, was InGaZn) 2.91 4.27 4.12 3.87 4.30 0.24", "O 89 (In4, was In3) 2.96 4.67 3.82 3.66 4.05 0.71", "Zn 68 (4 O) 3.17 19.5 18.3 18.7 18.3 0.23", "O 124 (In2Ga, was In2Ga2) 3.26 1.69 2.99 2.79 3.15 0.83", "O 127 (InGaZn2) 3.28 -2.48 -2.08 -2.02 -2.13 0.39", "O 70 (In2Zn2) 3.32 -2.47 1.91 1.68 2.09 0.25", "O 140 (InGaZn2) 3.42 -2.82 -2.64 -2.52 -2.75 0.81", "O 107 (In4) 3.61 3.11 -3.28 -3.10 -3.48 0.64", "In 23 (4 O) 3.64 -254 -260 -256 -274 0.16", "O 154 (In4) 3.84 3.98 4.32 4.11 4.49 0.49", "In 12 (6 O, was 5 O) 3.85 309 287 285 299 0.47", "O 92 (In3Zn) 3.87 1.44 1.78 1.61 1.94 0.06", "Ga 49 (4 O, was 5 O) 3.91 -28.7 -26.9 -27.2 -28.1 0.34", "Ga 53 (4 O, was 5 O) 3.92 8.8 -13.2 -13.3 -13.7 0.86", "Zn 67 (5 O) 3.93 -16.9 -15.9 -16.2 -16.4 0.78"]}, "run_times": ["r²SCAN ground state, with core levels and field gradients, in VASP, 2 runs (167 to 168 atoms): 625 to 654 s each on 16 vCPUs (AMD EPYC, Intel Xeon).", "LAK ground state, with core levels and field gradients, in VASP (167 atoms): 825 s on 16 vCPUs (AMD EPYC).", "HSE06 ground state, with core levels and field gradients, in VASP (167 atoms): 2,870 s on 16 vCPUs (AMD EPYC)."]}